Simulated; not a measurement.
{"formula": "La8SnSb3Te4", "space_group": "R-3m", "property": "plasma frequency and Fermi velocity", "method": {"name": "r²SCAN+rVV10", "program": "The DFT code and BoltzTraP2 26.3.1", "known_error": "In our tests on 28 metals, its plasma frequencies missed the measured ones by 13% in the median and were mostly too high, most of all in the magnets Fe and FeSn, at 1.7 and 2.6 times the measured."}, "notes": ["BoltzTraP2 interpolated the bands from 288 irreducible k-points. The sums over the Fermi surface are at 300 K, without spin–orbit coupling. The plasma frequency is Drude's, unscreened. All electrons are taken to have one mean free path λ, which isn't calculated. Correlations that make electrons heavier are left out."], "structure": {"cell": {"a": 9.211, "c": 22.541}, "sites": [["La", "6c", 0, 0, 0.253], ["La", "18h", 0.1656, 0.8344, 0.0802], ["Sn", "3a", 0, 0, 0], ["Sb", "9e", 0.5, 0, 0], ["Te", "3b", 0, 0, 0.5], ["Te", "9d", 0.5, 0, 0.5]], "relaxed_in": "r²SCAN+rVV10", "starting_structure": "a calculated one from the Alexandria database"}, "values": {"plasma_frequency_eV": 3.56, "rms_fermi_velocity_1e5_m_per_s": 6.7, "resistivity_times_mean_free_path_1e-16_ohm_m2": 26.5, "lowest_plasma_frequency_eV": 3.55, "highest_plasma_frequency_eV": 3.56, "resistivity_times_mean_free_path_along_best_axis_1e-16_ohm_m2": 26.5, "resistivity_times_mean_free_path_along_worst_axis_1e-16_ohm_m2": 26.5}, "ground_state": {"method": "r²SCAN+rVV10", "program": "dft", "energy_above_hull_meV_per_atom": 2, "magnetic_order": "none"}, "notes_on_the_results": {"notes": ["The plasma frequency is 3.56 eV in the ab plane and 3.55 along c, with a root mean square of 3.56. On their own k-mesh, these sums have 0.37 states per eV and atom at the Fermi level."]}, "run_times": {"this_property": ["r²SCAN+rVV10 single point with band energies, 7 runs (16 atoms, 108 k-points): from 12 s (bands at 19 k-points) to 77 s (bands at 320 k-points) on 16 vCPUs, summing to 5.7 min.", "BoltzTraP2, band interpolation and Boltzmann transport, 4 runs (16 atoms, 6 bands): from 3 s (19 irreducible k-points) to 3 s (288 irreducible k-points) on 4 vCPUs (AMD EPYC), summing to 12 s.", "Together these used 92 vCPU-minutes."]}}